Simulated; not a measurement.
{"formula": "YCoGe", "space_group": "Pnma", "property": "surface energy and work function", "of": {"face": "(0 0 1)", "termination": "Y, with Ge at 0.73 Å beneath it as cut"}, "method": {"name": "r²SCAN on a slab", "program": "dft", "known_error": "In our r²SCAN tests on four faces of Fe and Ni, work functions were 0.25 to 1.0 eV too low, and Fe's mean surface energy matched measurement; other magnets' are untested."}, "notes": ["The slab was started in the crystal's magnetic order, and no other was tried at the face.", "The surface stress is rough: in our test on one face of a metal, it went from 0.8 to 1.9 N/m with the mesh and the thickness.", "The moments are sizes, for each element's outermost atoms, however deep those lie. Each is within a sphere whose radius is about 0.4 of its atom's shortest bond, so a change in that bond at the face changes the value by that alone.", "The cut breaks 20.3 Y–Co (2.86 to 2.90 Å), 20.3 Y–Ge (2.96 to 3.18 Å), 6.8 Co–Ge (2.63 Å) and 6.8 Y–Y (3.56 Å) bonds per nm², for the two new faces together.", "The slab is bare and stoichiometric. A learned potential (PET-OMat) chose its cut and starting positions, from which r²SCAN relaxed it. A reconstruction may have been missed, and no other thickness was tried.", "The remaining notes are on the crystal's structure and ground state.", "A real form can lie above another if it is made at high pressure or temperature. DFT can also misrank two forms, as r²SCAN puts rutile above anatase, and hcp Co above bcc.", "r²SCAN puts the magnetic metals Cr, Fe and Co too low in energy beside many of their compounds, so one that has been made can seem unstable, most of all where that element is among its competing phases.", "A non-collinear magnetic order, of which none was calculated, may be lower.", "r²SCAN can give a metal moments that are too large, or that the real one lacks, and can choose the wrong order."], "caution": "The crystal's structure or ground state is in some doubt; see the notes after the results.", "structure": {"cell": {"a": 6.978, "b": 4.244, "c": 7.235}, "sites": [["Y", "4c", 0.0136, 0.25, 0.2017], ["Co", "4c", 0.3448, 0.25, 0.9374], ["Ge", "4c", 0.2041, 0.25, 0.6003]], "relaxed_in": "r²SCAN", "starting_structure": "a calculated one from the Materials Project", "slab": {"atoms": 48, "thickness_A": 14.5, "surface_cell": {"a": 6.98, "b": 8.49, "gamma": 90.4}}}, "values": {"surface_energy_J_per_m2": 1.64, "work_function_eV": 2.68, "tensile_surface_stress_averaged_over_directions_N_per_m": 1.8, "outer_atoms_move_out_from_slab_middle_A": {"Y": -0.1}, "moment_within_spheres_of_topmost_atoms_μB": {"Co": 1.68}, "their_moment_within_spheres_in_the_crystal_μB": {"Co": 1.35}}, "ground_state": {"method": "r²SCAN", "program": "dft", "energy_above_hull_meV_per_atom": 26, "magnetic_order": "antiferromagnetic"}, "notes_on_the_results": {"notes": ["Another cut of this face gives 1.71 J/m².", "The remaining notes are on the crystal's structure and ground state.", "Another structure of this formula, one built by analogy with a form of CeCoGe, in space group P4/nmm, lies 19 meV per atom below the crystal.", "In its magnetic order, a distortion strains the crystal by up to 0.4% and shifts atoms by up to 0.02 Å, which is averaged out in the structure that is given."]}, "run_times": {"this_property": ["The learned potential PET-OMat, first guess at the structure, which DFT may not use (24 atoms): 9 s on 4 vCPUs (Intel Xeon).", "The learned potential PET-OMat, screening and relaxations of candidate slabs, 4 runs: from 11 s (at most 100 atoms) to 3.2 min (at most 96 atoms, 11 faces) on 16 vCPUs, summing to 6.0 min.", "r²SCAN relaxation in a fixed cell (72 atoms, 20 k-points, spin-polarised, cell with vacuum, 6 steps): 9 s on one H100 GPU.", "r²SCAN single point, 2 runs (spin-polarised): 4.5 min (72 atoms, 42 k-points, cell with vacuum) and 6.6 min (24 atoms, 546 k-points) on 16 vCPUs.", "r²SCAN relaxation in a fixed cell, 4 runs (48 atoms, spin-polarised, cell with vacuum): from 4.2 min (30 k-points, 6 steps) to 4.7 min (25 k-points, 6 steps) on 16 vCPUs (Intel Xeon), summing to 18 min.", "r²SCAN single point, 6 runs (spin-polarised): from 2.3 min (24 atoms, 504 k-points) to 15 min (48 atoms, 56 k-points, cell with vacuum) on 16 vCPUs, summing to 39 min.", "Together these used 20 vCPU-hours and 9 s of an H100.", "These runs were for 5 cuts of its faces together."]}}